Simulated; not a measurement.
{"formula": "HfPt3", "space_group": "P6_3/mmc", "property": "plasma frequency and Fermi velocity", "method": {"name": "r²SCAN", "program": "The DFT code and BoltzTraP2 26.3.1", "known_error": "In our tests on 28 metals, its plasma frequencies missed the measured ones by 13% in the median and were mostly too high, most of all in the magnets Fe and FeSn, at 1.7 and 2.6 times the measured."}, "notes": ["BoltzTraP2 interpolated the bands from 1122 irreducible k-points. The sums over the Fermi surface are at 300 K, without spin–orbit coupling. The plasma frequency is Drude's, unscreened. All electrons are taken to have one mean free path λ, which isn't calculated. Correlations that make electrons heavier are left out."], "values": {"plasma_frequency_eV": 2.07, "rms_fermi_velocity_1e5_m_per_s": 5.62, "resistivity_times_mean_free_path_1e-16_ohm_m2": 70.6, "lowest_plasma_frequency_eV": 1.87, "highest_plasma_frequency_eV": 2.43, "resistivity_times_mean_free_path_along_best_axis_1e-16_ohm_m2": 47.2, "resistivity_times_mean_free_path_along_worst_axis_1e-16_ohm_m2": 93.9}, "structure": {"cell": {"a": 5.667, "c": 9.258}, "sites": [["Hf", "2a", 0, 0, 0], ["Hf", "2c", "1/3", "2/3", 0.25], ["Pt", "6g", 0.5, 0, 0], ["Pt", "6h", 0.8304, 0.6608, 0.25]], "relaxed_in": "r²SCAN", "starting_structure": "a measured one from the Crystallography Open Database"}, "ground_state": {"method": "r²SCAN", "program": "dft", "energy_above_hull_meV_per_atom": 0, "magnetic_order": "none"}, "notes_on_the_results": {"notes": ["The plasma frequency is 1.87 eV in the ab plane and 2.43 along c, with a root mean square of 2.07. On their own k-mesh, these sums have 0.084 states per eV and atom at the Fermi level.", "The resistivity times λ is 93.9 × 10⁻¹⁶ Ω m² in the ab plane and 47.2 along c, with a harmonic mean of 70.6."]}, "run_times": {"this_property": ["r²SCAN single point with band energies, 10 runs (16 atoms, 245 k-points): from 8 s (bands at 30 k-points) to 45 s (bands at 561 k-points) on 16 vCPUs (AMD EPYC), summing to 5.2 min.", "BoltzTraP2, band interpolation and Boltzmann transport, 5 runs (16 atoms, 12 bands): from 3 s (30 irreducible k-points) to 17 s (1,122 irreducible k-points) on 4 vCPUs (AMD EPYC), summing to 35 s.", "Together these used 86 vCPU-minutes."]}}